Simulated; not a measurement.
{"formula": "Y5Co", "space_group": "C2/m", "property": "orbital make-up of the electronic states", "method": {"name": "r²SCAN, with Löwdin's projections of the states", "program": "our DFT code", "known_error": "In our tests on 61 crystals, our DFT code and VASP agreed within 0.05 eV on a centre and 1 point on a share nine times in ten, but another choice of orbitals often changes a share by 10 to 60% of itself, and typically moves a centre by 0.1 eV, or by 0.3 for an early metal's d and 0.7 for a metal's p."}, "notes": ["Our DFT code projects the states on free atoms' orbitals, made orthogonal by Löwdin's method, and our own script averages over energy, so counts and shares are approximate.", "A shell's centre is the mean energy of the middle 80% of its filled states, over all its element's atoms, and its marks are the means around their 10% and 90% points. Its count includes its share of the bonds, so a formally empty shell has one too.", "Energies are from the Fermi level, and states are counted down to −12 eV, or −17 for Y 4d. A shell may have gaps between its marks, so its centre is a mean and needn't be a level. Weight in a distant band can pull a mark far out, and the centre too.", "Densities of states are of both spins, and are converged to about 5%, except beside narrow peaks and in dips. Those at the Fermi level are averaged over about 0.1 eV, so beside a steep edge they take in its tail.", "The rest of the states lies in shells that aren't named, such as most elements' outer s, or in no orbital, as between the atoms. Most metals' empty p shells aren't projected on, so their neighbours' counts and shares take in part of that weight.", "The d shell of Y is wide enough to take in part of the neighbours' states, so its weight in the filled states and at the Fermi level can be too high.", "The remaining notes are on the crystal's structure and ground state.", "r²SCAN puts the magnetic metals Cr, Fe and Co too low in energy beside many of their compounds, so one that has been made can seem unstable, most of all where that element is among its competing phases.", "r²SCAN can give a metal moments that are too large, or that the real one lacks, and can choose the wrong order."], "structure": {"cell": {"a": 12.271, "b": 3.577, "c": 8.514, "beta": 112.08}, "sites": [["Y", "2a", 0, 0, 0], ["Y", "4i", 0.3353, 0, 0.2175], ["Y", "4i", 0.3705, 0, 0.6311], ["Co", "2c", 0, 0, 0.5]], "relaxed_in": "r²SCAN", "starting_structure": "a calculated one from the Alexandria database"}, "values": {"filled_shells": {"Y 4d": {"electrons_per_atom": 2.1, "centre_eV": -1.21, "lower_mark_eV": -2.6, "upper_mark_eV": -0.3}, "Co 3d": {"electrons_per_atom": 7.8, "centre_eV": -2.03, "lower_mark_eV": -3.1, "upper_mark_eV": -1.0}}, "states_at_the_fermi_level_per_eV_per_atom": 0.68, "mean_states_per_eV_per_atom_in_ranges_from_the_fermi_level": {"−1.5 to 0 eV": 1.2, "−0.3 to 0 eV": 0.63, "0 to 0.3 eV": 0.98, "0 to 1.5 eV": 1.25}, "shares_at_the_fermi_level_percent": {"Y 4d": 79, "Co 3d": 6, "the rest": 16}, "states_at_the_fermi_level_per_eV_per_atom_of_its_element": {"Y 4d": 0.65, "Co 3d": 0.24}}, "ground_state": {"method": "r²SCAN", "program": "our DFT code", "energy_above_hull_meV_per_atom": 44, "magnetic_order": "antiferromagnetic"}, "notes_on_the_results": {"notes": ["Within 1.5 eV of the Fermi level the density of states, per eV and atom and averaged over about 0.1 eV, is highest (1.82) at −1.20 eV. It stays above half of that from −2.58 to −0.33 eV, which reaches beyond those 1.5 eV. Within 1.5 eV of the Fermi level it is lowest (0.56) at −0.10 eV."]}, "run_times": {"this_property": ["Our DFT code, r²SCAN single point with density of states, 2 runs (12 atoms, 2,166-point k-mesh for the density of states, spin-polarised): 10 min (300 k-points) and 19 min (1,125 k-points) on 32 vCPUs (Intel Xeon).", "Our DFT code, r²SCAN single point with density of states, with its SCF unconverged (12 atoms, 1,125 k-points, 2,166-point k-mesh for the density of states, spin-polarised): 22 min on 16 vCPUs (Intel Xeon).", "Together these used 21 vCPU-hours."]}}